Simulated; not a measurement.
{"material": "amorphous Sn₇₄In₁₉Si₇ oxide", "family": "amorphous oxide semiconductors", "design": {"base": "Sn", "second": "In", "second_percent": 19, "third": "Si", "third_percent": 7, "fourth": null, "fourth_percent": 0}, "nominal_atomic_percent": {"In": 6.54, "O": 65.58, "Si": 2.41, "Sn": 25.47}, "method": "One cell of this glass, which learned potentials quenched from the melt and DFT then relaxed. One cell's values scatter about the glass's. Springs kept the hot anions from pairing. So fast a quench leaves more disorder than a real glass has, and the composition may really crystallise or unmix. VASP then calculated the cells in r²SCAN+rVV10 at one k-point, without spin. A cell counts as relaxed if no force is over 0.15 eV/Å. A learned potential proposes how the ions follow a strain or a field, and directions in which it slides are pinned. That can leave one cell's modulus a fifth too high. The moduli are Voigt's averages, an upper bound. Neighbours are counted within 1.32 times the cation's usual distance to its three nearest anions, and their means are over the cations. The mean bond length averages each kind of bond's median. The formation energy is from the elements' crystals and molecules, whose runs had their own cutoff and k-meshes, with no correction. The electrons' responses are plain r²SCAN's. ε∞ is from our DFT code, by perturbation theory on a 3×3×3 mesh, with the cells as VASP had relaxed them. The ions' part of κ is VASP's, with Born charges from a finite field at one k-point. The spectrum is VASP's, of independent electrons on a 3×3×3 mesh, with the empty bands raised by HSE06's shift. Tauc's line is fitted where α is 30,000 to 200,000 per cm, and no gap is given where it ends well below the cells' lowest transitions. The index is at 633 nm, from our DFT code's ε∞, with that spectrum's dispersion.", "check_against_measurements": {"summary": "Against measurements on dense films and bulk glasses of oxides and oxynitrides, this method's mean error, and its root-mean-square error in a change, were: density 1% low and 5% (45 cases); Young's modulus 18% low and 21% (29 cases); index 1% high and 3% (34 cases); dielectric constant κ 3% low and 37% (76 cases); Tauc gap 13% low and 23% (31 cases, and 1 with no value). Over amorphous materials of all sorts, they were 1% high and 2% for 50 bond lengths, and 1% high and 13% for 53 coordination numbers. No formation energy or thermal conductivity was compared. Those cases had ε∞ from VASP's finite field at one k-point, so the index and κ with our DFT code's ε∞ haven't been compared with measurements.", "properties": {"density": {"bar": "met", "least_change_taken_as_resolved": "12%"}, "Young's modulus": {"bar": "missed, with an error in a change of 21% (23% among films), against a bar of 11% and 64% for predicting no change", "least_change_taken_as_resolved": "26%"}, "refractive index": {"bar": "missed, with an error in a change of 4.1% among films, against a bar of 3.5% and 19% for predicting no change", "least_change_taken_as_resolved": "7%"}, "dielectric constant κ": {"bar": "missed, with an error in a change of 37% (45% among films), against a bar of 15% and 90% for predicting no change", "least_change_taken_as_resolved": "57%"}, "mean bond length": {"bar": "missed, with an error in a change of 2.7% among films, against a bar of 2% and 22% for predicting no change", "least_change_taken_as_resolved": "4%"}, "mean coordination number": {"bar": "missed, with an error in a change of 13% (15% among films), against a bar of 10% and 69% for predicting no change", "least_change_taken_as_resolved": "17%"}}}, "atoms_in_the_cell": {"In": 6, "O": 65, "Si": 3, "Sn": 25}, "density_g_per_cm3": 6.341, "youngs_modulus_gpa": 123.241, "mean_coordination": 5.676, "mean_bond_length_angstrom": 2.053, "formation_energy_ev_per_atom": -1.853, "static_dielectric_constant": 14.756, "refractive_index": 2.092, "bulk_modulus_gpa": 117.574, "shear_modulus_gpa": 46.496, "electronic_dielectric_constant": 4.167, "hse06_gap_between_levels_at_gamma_ev": 2.325, "failures": [], "structure_from_the_learned_potential": {"cubic_cell_side_angstrom": 10.784, "positions_angstrom": {"In": [[5.158, 7.742, 5.245], [8.019, 6.038, 8.453], [2.864, 7.729, 8.24], [2.313, 8.372, 0.517], [4.655, 10.637, 10.727], [1.188, 3.485, 8.141]], "O": [[2.881, 3.275, 9.242], [3.465, 3.419, 4.523], [0.074, 9.59, 5.783], [3.885, 7.194, 10.06], [8.475, 3.62, 5.105], [3.14, 10.126, 1.256], [9.994, 3.737, 2.339], [4.134, 6.782, 6.82], [5.516, 0.549, 8.993], [8.589, 6.85, 1.228], [0.322, 6.36, 1.471], [1.449, 9.356, 3.157], [4.875, 3.876, 7.292], [6.328, 3.041, 9.47], [9.2, 1.292, 5.719], [6.0, 4.324, 5.003], [0.463, 5.136, 4.118], [1.957, 1.873, 2.268], [1.29, 7.334, 9.925], [4.209, 6.088, 4.21], [8.29, 9.155, 6.552], [8.502, 10.422, 9.585], [5.845, 9.524, 1.323], [9.071, 2.473, 9.084], [3.118, 9.592, 9.552], [9.211, 7.702, 8.958], [6.641, 7.911, 3.673], [2.64, 9.548, 6.991], [9.721, 7.86, 3.587], [7.581, 10.256, 4.181], [6.638, 1.236, 0.663], [0.37, 2.577, 4.675], [9.603, 6.915, 6.214], [7.696, 4.579, 7.081], [2.471, 0.69, 4.845], [4.165, 2.016, 0.236], [3.701, 9.092, 4.221], [6.418, 6.505, 9.572], [8.357, 9.679, 1.79], [9.407, 5.218, 9.855], [7.363, 1.516, 7.393], [8.236, 5.798, 4.094], [0.975, 7.237, 7.47], [2.477, 4.372, 1.871], [10.309, 0.533, 3.478], [5.244, 3.842, 2.456], [1.78, 7.263, 4.868], [0.085, 9.301, 0.756], [2.099, 4.721, 6.555], [0.246, 9.871, 8.736], [5.605, 9.559, 6.279], [4.865, 0.945, 2.953], [5.511, 6.748, 1.292], [3.44, 1.218, 7.516], [0.636, 3.638, 10.397], [4.629, 4.816, 0.15], [5.478, 1.253, 5.537], [9.604, 1.506, 0.816], [2.894, 7.33, 2.32], [1.366, 1.006, 10.175], [7.723, 3.958, 0.932], [7.316, 2.008, 3.264], [6.909, 6.579, 5.976], [0.806, 1.461, 7.353], [10.398, 4.274, 7.137]], "Si": [[5.152, 6.306, 10.468], [7.455, 4.986, 5.414], [2.419, 8.115, 3.727]], "Sn": [[0.418, 0.69, 5.49], [9.273, 2.357, 3.713], [4.611, 2.468, 8.568], [10.263, 0.088, 10.374], [5.926, 3.221, 0.671], [6.849, 0.19, 2.421], [7.075, 7.994, 1.729], [8.893, 2.909, 7.044], [9.479, 3.445, 0.167], [5.392, 2.635, 4.071], [7.397, 1.23, 9.439], [1.665, 3.536, 3.527], [7.255, 0.071, 6.022], [10.244, 6.915, 10.55], [0.628, 5.97, 5.962], [8.235, 7.825, 4.968], [4.083, 5.558, 2.28], [4.006, 4.935, 5.941], [10.21, 9.529, 2.647], [1.983, 0.09, 8.434], [10.2, 8.592, 7.395], [3.973, 10.695, 6.039], [9.773, 5.805, 2.785], [2.246, 2.705, 0.351], [2.935, 0.195, 2.965]]}}, "structure_relaxed_by_dft": {"cubic_cell_side_angstrom": 10.778, "positions_angstrom": {"In": [[5.155, 7.737, 5.25], [8.006, 6.079, 8.409], [2.859, 7.724, 8.239], [2.296, 8.363, 0.52], [4.642, 10.618, 10.715], [1.199, 3.476, 8.128]], "O": [[2.896, 3.267, 9.229], [3.457, 3.417, 4.519], [0.054, 9.579, 5.76], [3.89, 7.195, 10.063], [8.461, 3.59, 5.096], [3.131, 10.118, 1.256], [9.996, 3.751, 2.323], [4.13, 6.78, 6.826], [5.513, 0.535, 8.986], [8.581, 6.836, 1.238], [0.328, 6.388, 1.477], [1.444, 9.357, 3.156], [4.888, 3.881, 7.293], [6.343, 3.032, 9.467], [9.192, 1.27, 5.744], [5.992, 4.319, 4.996], [0.46, 5.135, 4.118], [1.948, 1.881, 2.263], [1.286, 7.31, 9.916], [4.208, 6.086, 4.213], [8.279, 9.148, 6.564], [8.498, 10.406, 9.6], [5.828, 9.509, 1.33], [9.089, 2.444, 9.081], [3.107, 9.588, 9.545], [9.207, 7.721, 8.961], [6.642, 7.888, 3.673], [2.629, 9.541, 6.982], [9.715, 7.852, 3.592], [7.553, 10.243, 4.187], [6.647, 1.231, 0.668], [0.358, 2.575, 4.662], [9.586, 6.907, 6.226], [7.706, 4.572, 7.077], [2.456, 0.687, 4.842], [4.166, 2.007, 0.257], [3.701, 9.093, 4.227], [6.451, 6.572, 9.592], [8.347, 9.664, 1.799], [9.39, 5.217, 9.824], [7.334, 1.527, 7.398], [8.245, 5.787, 4.113], [0.975, 7.243, 7.457], [2.483, 4.38, 1.865], [10.288, 0.533, 3.477], [5.232, 3.842, 2.448], [1.774, 7.247, 4.86], [0.083, 9.307, 0.754], [2.101, 4.716, 6.553], [0.237, 9.894, 8.716], [5.601, 9.55, 6.296], [4.854, 0.937, 2.956], [5.512, 6.718, 1.302], [3.452, 1.211, 7.506], [0.646, 3.659, 10.392], [4.656, 4.8, 0.104], [5.468, 1.252, 5.529], [9.611, 1.519, 0.832], [2.899, 7.334, 2.323], [1.372, 1.022, 10.169], [7.726, 3.949, 0.94], [7.307, 2.001, 3.256], [6.903, 6.568, 5.989], [0.822, 1.467, 7.337], [10.397, 4.265, 7.122]], "Si": [[5.164, 6.304, 10.454], [7.452, 4.969, 5.411], [2.416, 8.116, 3.731]], "Sn": [[0.409, 0.689, 5.486], [9.267, 2.362, 3.683], [4.627, 2.462, 8.556], [10.263, 0.105, 10.37], [5.928, 3.215, 0.671], [6.837, 0.183, 2.421], [7.063, 7.98, 1.726], [8.89, 2.899, 7.043], [9.478, 3.453, 0.149], [5.388, 2.633, 4.065], [7.39, 1.215, 9.439], [1.663, 3.54, 3.529], [7.25, 0.07, 6.03], [10.231, 6.902, 10.537], [0.62, 5.961, 5.967], [8.228, 7.823, 4.975], [4.081, 5.562, 2.285], [4.008, 4.936, 5.942], [10.202, 9.522, 2.648], [1.987, 0.097, 8.43], [10.196, 8.594, 7.389], [3.967, 10.68, 6.026], [9.768, 5.81, 2.785], [2.258, 2.723, 0.35], [2.925, 0.205, 2.957]]}}, "run_times": ["r²SCAN response to a field in our DFT code, 4 runs (96 to 104 atoms): 26 to 34 s each on one H100."]}